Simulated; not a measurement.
{"formula": "SnCl2", "space_group": "Pnma", "property": "relaxed structure and ground state", "method": {"name": "r²SCAN+rVV10", "program": "dft", "spin_orbit_shift_from": {"band gap": "r²SCAN+rVV10+SOC", "formation energy": "r²SCAN+rVV10+SOC"}, "in_general": "The crystal is relaxed with density functional theory in a plane-wave PAW code, using r²SCAN+rVV10, with spin. That is r²SCAN, a meta-GGA functional, with the nonlocal rVV10 term for dispersion forces. DFT starts from a learned potential's guess (PET-MAD or PET-OMat) where that lies near the starting structure, and from the starting structure too where the guess goes far. A few collinear magnetic orders are tried wherever a moment survives, and the relaxation keeps the starting symmetry unless such an order lowers it. All this is at 0 K, for perfectly ordered crystals, without zero-point energy, spin–orbit coupling or a Hubbard U."}, "structure": {"cell": {"a": 7.828, "b": 4.315, "c": 9.305}, "sites": [["Sn", "4c", 0.2306, 0.25, 0.0708], ["Cl", "4c", 0.0226, 0.25, 0.848], ["Cl", "4c", 0.143, 0.25, 0.4222]], "relaxed_in": "r²SCAN+rVV10", "starting_structure": "a measured one from the Crystallography Open Database", "before_relaxation": {"space_group": "Pnma", "cell": {"a": 7.793, "b": 4.43, "c": 9.207}, "sites": [["Sn", "4c", 0.231, 0.25, 0.074], ["Cl", "4c", 0.022, 0.25, 0.845], ["Cl", "4c", 0.144, 0.25, 0.425]]}}, "values": {"volume_Å3_per_atom": 26.19, "density_g_per_cm3": 4.01, "formation_energy_eV_per_atom": -1.218, "cohesive_energy_eV_per_atom": 3.25, "band_gap_eV": 3.37, "least_direct_gap_eV": 3.6, "formation_energy_with_spin_orbit_eV_per_atom": -1.208, "band_gap_with_spin_orbit_eV": 3.31, "magnetic_order": "none"}, "measured": ["Measured at an unlisted temperature: a = 7.793 Å, b = 4.430 Å and c = 9.207 Å (Acta Crystallographica 14, 1002, 1961; COD 2310517). The relaxed volume is 1.1% smaller. In the measured cell, the relaxed fractional coordinates put every atom within 0.03 Å of its measured place."], "notes_on_the_results": {"notes": ["Relaxed SnCl₂: space group Pnma, 12 atoms in the primitive cell, 26.19 Å³ per atom, 4.01 g/cm³", "Neighbours: Sn has 6 Cl at 2.64 to 3.23 Å [1 more Cl at 3.34 Å]. Cl1 has 3 Sn (1 at 2.64 and 2 at 3.03 Å). Cl2 has 3 Sn (2 at 2.75 and 1 at 3.23 Å, the nearest two 104° apart).", "The strongest bonds, judged by their lengths, form chains, and the shortest contact between those is Sn–Cl at 3.23 Å.", "Formation energy: −1.218 eV per atom, from grey Sn (space group Fd-3m) and Cl₂ molecules.", "Magnetism: no moments survive from a start with parallel spins.", "Band gap (r²SCAN+rVV10): 3.37 eV, indirect, from a point near k = (0, 0.33, 0) to the zone-boundary point k = (0.5, 0, 0.5). The least direct gap is 3.60 eV, at a point near k = (0.43, 0, 0.22). Here k is in the reciprocal axes of the conventional cell.", "Band gap in r²SCAN+rVV10, with spin–orbit coupling: 3.31 eV, against 3.37 eV without it. With it the least direct gap is 3.54 eV.", "In r²SCAN+rVV10 the coupling raises the formation energy by 0.010 eV per atom, to −1.208."]}, "run_times": {"this_calculation": ["r²SCAN+rVV10 single point, 2 runs (12 atoms): 11 s (24 k-points) and 48 s (36 k-points, spin-polarised) on 4 vCPUs.", "r²SCAN+rVV10 relaxation, 2 runs (12 atoms): 9 s (126 k-points, 2 steps) and 28 s (36 k-points, 10 steps) on 16 vCPUs (AMD EPYC).", "r²SCAN+rVV10 single point with band energies (12 atoms, 36 k-points, bands at 69 k-points): 7 s on 16 vCPUs (AMD EPYC).", "r²SCAN+rVV10 single point with band energies, 4 runs (12 atoms, 36 k-points): from 17 s (bands at 10 k-points) to 22 s (bands at 20 k-points) on 4 vCPUs (AMD EPYC), summing to 80 s.", "r²SCAN+rVV10+SOC single point with band energies (12 atoms, 24 k-points, bands at 15 k-points): 50 s on 16 vCPUs (Intel Xeon).", "Together these used 34 vCPU-minutes."]}}